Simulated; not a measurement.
{"formula": "Zr4SnTe5", "space_group": "C2/m", "property": "orbital make-up of the electronic states", "method": {"name": "r²SCAN+rVV10, with Löwdin's projections of the states", "program": "our DFT code", "known_error": "In our tests on 61 crystals, our DFT code and VASP agreed within 0.05 eV on a centre and 1 point on a share nine times in ten, but another choice of orbitals often changes a share by 10 to 60% of itself, and typically moves a centre by 0.1 eV, or by 0.3 for an early metal's d and 0.7 for a metal's p."}, "notes": ["Our DFT code projects the states on free atoms' orbitals, made orthogonal by Löwdin's method, and our own script averages over energy, so counts and shares are approximate.", "A shell's centre is the mean energy of the middle 80% of its filled states, over all its element's atoms, and its marks are the means around their 10% and 90% points. Its count includes its share of the bonds, so a formally empty shell has one too.", "Energies are from the Fermi level, and states are counted down to −17 eV. A shell may have gaps between its marks, so its centre is a mean and needn't be a level. Weight in a distant band can pull a mark far out, and the centre too.", "Densities of states are of both spins, and are converged to about 5%, except beside narrow peaks and in dips. Those at the Fermi level are averaged over about 0.1 eV, so beside a steep edge they take in its tail.", "The rest of the states lies in shells that aren't named, such as most elements' outer s, or in no orbital, as between the atoms. Most metals' empty p shells aren't projected on, so their neighbours' counts and shares take in part of that weight.", "These states are calculated without spin–orbit coupling, which would split Sn 5p and Te 5p."], "structure": {"cell": {"a": 17.654, "b": 4.024, "c": 8.269, "beta": 101.68}, "sites": [["Zr", "4i", 0.1663, 0, 0.076], ["Zr", "4i", 0.497, 0, 0.7549], ["Sn", "2a", 0, 0, 0], ["Te", "2c", 0, 0, 0.5], ["Te", "4i", 0.3325, 0, 0.1856], ["Te", "4i", 0.3315, 0, 0.668]], "relaxed_in": "r²SCAN+rVV10", "starting_structure": "a calculated one from the Alexandria database"}, "values": {"filled_shells": {"Zr 4d": {"electrons_per_atom": 3.0, "centre_eV": -2.84, "lower_mark_eV": null, "upper_mark_eV": -0.6}, "Sn 5s": {"electrons_per_atom": 1.4, "centre_eV": -8.24, "lower_mark_eV": -8.6, "upper_mark_eV": -6.4}, "Sn 5p": {"electrons_per_atom": 3.1, "centre_eV": -2.76, "lower_mark_eV": -4.7, "upper_mark_eV": -1.4}, "Te 5s": {"electrons_per_atom": 1.8, "centre_eV": -11.6, "lower_mark_eV": -12.3, "upper_mark_eV": -9.4}, "Te 5p": {"electrons_per_atom": 4.4, "centre_eV": -3.2, "lower_mark_eV": -4.8, "upper_mark_eV": -1.5}}, "states_at_the_fermi_level_per_eV_per_atom": 0.43, "mean_states_per_eV_per_atom_in_ranges_from_the_fermi_level": {"−1.5 to 0 eV": 0.32, "−0.3 to 0 eV": 0.38, "0 to 0.3 eV": 0.47, "0 to 1.5 eV": 0.79}, "shares_at_the_fermi_level_percent": {"Zr 4d": 76, "Te 5p": 17, "Sn 5p": 2, "Te 5s": 1, "the rest": 4}, "states_at_the_fermi_level_per_eV_per_atom_of_its_element": {"Zr 4d": 0.81, "Sn 5s": 0.006, "Sn 5p": 0.099, "Te 5s": 0.004, "Te 5p": 0.15}}, "ground_state": {"method": "r²SCAN+rVV10", "program": "our DFT code", "energy_above_hull_meV_per_atom": 99, "magnetic_order": "none"}, "notes_on_the_results": {"notes": ["Part of Zr 4d lies far down, among the s bands, which pull its lower mark down to −7.0 eV, so that isn't given as a value.", "Within 1.5 eV of the Fermi level the density of states, per eV and atom and averaged over about 0.1 eV, is highest (1.33) at the upper end of that range. Within 1.5 eV of the Fermi level it is lowest (0.16) at −0.75 eV."]}, "run_times": {"this_property": ["Our DFT code, r²SCAN+rVV10 single point with density of states (10 atoms, 405 k-points, 2,312-point k-mesh for the density of states): 2.1 min on 16 vCPUs (Intel Xeon)."]}}